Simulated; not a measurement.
{"formula": "Pd9InSn2", "space_group": "P4/mmm", "property": "Bader charges", "method": {"name": "r²SCAN, with Bader's analysis of the density", "program": "our DFT code", "known_error": "In our tests on over 100 crystals, our DFT code's and VASP's mean charges of an element differed by 0.01 e in the median, and by about 0.3 e at most, in perchlorates, where our DFT code's match a calculation with all the electrons."}, "notes": ["A Bader charge is not an oxidation state: in a salt it's usually smaller, and in an alloy it also counts how the atoms share the space.", "Our own script averages the atoms' charges, and gives any maximum of the density on a bond between two like atoms of a non-metal or metalloid to those atoms.", "Electrons between the atoms, as in an electride, count as an atom's unless the density has a maximum there.", "The values leave out spin–orbit coupling."], "structure": {"cell": {"a": 3.999, "c": 12.013}, "sites": [["Pd", "1a", 0, 0, 0], ["Pd", "2e", 0, 0.5, 0.5], ["Pd", "2g", 0, 0, 0.3346], ["Pd", "4i", 0, 0.5, 0.168], ["In", "1c", 0.5, 0.5, 0], ["Sn", "2h", 0.5, 0.5, 0.3321]], "relaxed_in": "r²SCAN", "starting_structure": "a calculated one from the Alexandria database"}, "values": {"mean_charges_e": {"Pd": -0.29, "In": 0.84, "Sn": 0.88}, "mean_basin_volumes_Å3": {"Pd": 16.3, "In": 14.7, "Sn": 15.4}}, "ground_state": {"method": "r²SCAN", "program": "our DFT code", "energy_above_hull_meV_per_atom": 12, "magnetic_order": "none"}, "run_times": {"this_property": ["Our DFT code, r²SCAN single point with Bader charges (12 atoms, 486 k-points): 27 s on 4 vCPUs (AMD EPYC)."]}}